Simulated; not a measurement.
{"formula": "LaAgSb2", "space_group": "P4/nmm", "property": "the elastic constants, and the bulk, shear and Young's moduli", "method": {"name": "small strains, starting from the crystal as relaxed in SCAN", "program": "VASP 6.6.1", "run_in": "SCAN", "as_run": ["VASP strained the relaxed crystal, in SCAN."], "in_general": "The cell is strained slightly along each independent direction, its atoms are relaxed, and the elastic constants are read from the stresses, in the ground state's own method and magnetic order. The moduli are Hill's means for a dense polycrystal at 0 K. They say how a perfect crystal gives at first, and nothing of when it yields or breaks. Our DFT code, VASP or ABINIT gives the forces and stresses, and our own scripts fit the constants to them. Outside our DFT code they also relax the atoms, and they correct VASP's stress for its cutoff."}, "notes": ["VASP strained the relaxed crystal, in SCAN."], "values": {"bulk_modulus_in_GPa": 66, "shear_modulus_in_GPa": 37, "Young's_modulus_in_GPa": 93}, "structure": {"origin_choice": 2, "cell": {"a": 4.394, "c": 10.931}, "sites": [["La", "2c", 0.25, 0.25, 0.2602], ["Ag", "2a", 0.75, 0.25, 0], ["Sb", "2b", 0.75, 0.25, 0.5], ["Sb", "2c", 0.25, 0.25, 0.8343]], "relaxed_in": "SCAN", "starting_structure": "a calculated one from the Materials Project"}, "notes_on_the_results": {"notes": ["Elastic constants in GPa (atoms relaxed under strains of about 2%, x along a and y in the plane of a and b): C₁₁ = 122, C₁₂ = 53.4, C₁₃ = 44.3, C₃₃ = 83.2, C₄₄ = 37.2, C₆₆ = 51.7.", "A polycrystal, by Hill's mean: bulk modulus 66.4 GPa, shear modulus 36.6 GPa, Young's modulus 92.7 GPa, Poisson's ratio 0.27."]}, "run_times": {"this_calculation": ["The learned potential PET-OMat, finite-difference Hessian to precondition DFT's relaxation, 4 runs (8 atoms): 11 to 12 s each on 4 vCPUs (AMD EPYC), summing to 46 s.", "VASP, SCAN relaxation in a fixed cell for the elastic constants, 4 runs (8 atoms, 1,792 k-points): from 2.1 h (3 steps) to 7.3 h (11 steps) on 32 vCPUs, summing to 19 h.", "Together these used 598 vCPU-hours."]}}